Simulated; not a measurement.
{"formula": "Tl6SI4", "space_group": "P4/mnc", "property": "band gap", "method": {"name": "HSE06, without phonons or spin–orbit coupling, but for the values that name the coupling", "program": "dft", "known_error": "In our tests on ten halides of Tl or Pb, HSE06 without spin–orbit coupling missed the measured gap by 0.3 eV on average, either way."}, "notes": ["The change that spin–orbit coupling makes to the gap is from HSE06 made self-consistent with it.", "HSE06's band edges weren't searched for again with the coupling, so its gap with that may really be narrower.", "In our tests on five halides of Tl or Pb, HSE06's gap with the coupling was 0.4 to 1.0 eV narrower than the measured one."], "caution": "The crystal's structure or ground state is in some doubt; see the notes after the results.", "values": {"band_gap_eV": 2.01, "gap_type": "direct", "valence_top_at": "Γ", "conduction_bottom_at": "Γ", "least_direct_gap_eV": 2.01, "band_gap_with_spin_orbit_eV": 1.78, "least_direct_gap_with_spin_orbit_eV": 1.78}, "measured": ["Measured: band gap 2.04 eV.", "Measured: band gap 2.04 eV (direct).", "Measured: band gap 2.1 eV."], "structure": {"cell": {"a": 9.123, "c": 9.635}, "sites": [["Tl", "4e", 0, 0, 0.2999], ["Tl", "8h", 0.1086, 0.3106, 0], ["S", "2a", 0, 0, 0], ["I", "8g", 0.1623, 0.6623, 0.25]], "relaxed_in": "r²SCAN+rVV10", "starting_structure": "a measured one from the Crystallography Open Database"}, "ground_state": {"method": "r²SCAN+rVV10", "program": "dft", "energy_above_hull_meV_per_atom": 0, "band_gap_eV": 1.75, "band_gap_with_spin_orbit_eV": 1.51, "magnetic_order": "none"}, "notes_on_the_results": {"notes": ["The remaining notes are on the crystal's structure and ground state.", "The ground state's band edges weren't searched for again with spin–orbit coupling, so its gap with that may be too wide."]}, "run_times": {"this_property": ["HSE06 single point with band energies (22 atoms, 3×3×3 k-mesh, bands at 2 k-points): 53 s on 32 vCPUs (Intel Xeon).", "HSE06 single point (22 atoms, 4 k-points): 14 s on 16 vCPUs (AMD EPYC).", "HSE06+SOC single point (22 atoms, 4 k-points): 42 s on 32 vCPUs (AMD EPYC).", "Together these used 54 vCPU-minutes."]}}